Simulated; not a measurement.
{"formula": "LaPd4Bi", "space_group": "F-43m", "property": "band gap", "method": {"name": "HSE06, without phonons or spin–orbit coupling", "program": "dft", "known_error": "In our tests HSE06 closed several narrow gaps, of up to 0.3 eV, and an optical one of 0.75 eV. A zero can also be false where the real crystal has a lower symmetry."}, "caution": "Some of these results are doubtful; see the notes after them.", "values": {"band_gap_eV": 0.0, "sizes_of_the_largest_moments_within_atomic_spheres_μB": {"Pd": 0.23, "Bi": 0.17}}, "structure": {"cell": {"a": 7.766}, "sites": [["La", "4a", 0, 0, 0], ["Pd", "16e", 0.625, 0.625, 0.625], ["Bi", "4c", 0.25, 0.25, 0.25]], "relaxed_in": "r²SCAN", "starting_structure": "a calculated one from the Alexandria database"}, "ground_state": {"method": "r²SCAN", "program": "dft", "energy_above_hull_meV_per_atom": 104, "band_gap_eV": 0.0, "band_gap_with_spin_orbit_eV": 0.0, "magnetic_order": "ferromagnetic", "kind_of_order_is_decided_in_this_method": false}, "notes_on_the_results": {"notes": ["Neither spin has a gap at the Fermi level in HSE06.", "HSE06's run for the gap ends with other moments than the ground state's: the net moment per formula unit goes from 0.47 to 1.22 μB.", "The remaining notes are on the crystal's structure and ground state.", "The magnetic order is undecided, since the lowest states are too close to rank with confidence. DFT often gives a metal weak moments that the real one lacks, so this one's may not be real.", "The moments vanish in a run with spin–orbit coupling, so the magnetic order that is given may exist only without it."]}, "run_times": {"this_property": ["HSE06 single point with band energies (6 atoms, 5×5×5 k-mesh, bands at 9 k-points, spin-polarised): 58 s on 16 vCPUs (AMD EPYC)."]}}